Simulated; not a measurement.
{"material": "amorphous C₅₁H₃₁Si₁₈ at 1.798 g/cm³", "nominal_atomic_percent": {"C": 51.0, "H": 31.0, "Si": 18.0}, "how_its_cells_were_made": "Learned potentials (NEPs) cooled 6 melts of about 129 atoms (starting temperature 3400 to 4000 K) at 7.4 to 32 K/ps, at the stated density. Of several coolings of each, the amorphous one of lowest energy was annealed by the learned potential PET-MAD. The amorphous ones were 3 from NEP89 and 3 from the NEP fitted to PBEsol. VASP, in r²SCAN+rVV10 without spin, then relaxed each glass's atoms at 0 K. Springs hindered gas molecules from forming while it was hot. The density is an input. So fast a quench leaves far more dangling bonds than a real film has, and the composition may really crystallise or unmix.", "cell": "Number 1 of 5. One cell's values scatter about the glass's.", "atoms_in_the_cell": {"C": 66, "H": 40, "Si": 23}, "structure": {"method": "A learned potential's quench, last relaxed in r²SCAN+rVV10 by our DFT code.", "cubic_cell_side_angstrom": 11.095, "positions_angstrom": {"C": [[1.7, 3.26, 9.85], [10.73, 5.81, 4.31], [9.88, 8.79, 3.9], [5.28, 3.11, 0.16], [4.0, 9.36, 4.73], [5.33, 6.56, 10.23], [4.93, 3.08, 3.17], [1.93, 5.77, 2.05], [10.51, 4.98, 5.52], [1.26, 5.68, 9.38], [1.11, 10.67, 4.67], [0.87, 9.4, 11.03], [2.38, 1.87, 7.07], [5.62, 4.42, 0.03], [11.04, 1.38, 9.85], [6.48, 6.61, 11.1], [5.65, 4.06, 7.88], [4.52, 0.79, 7.34], [7.23, 7.67, 0.4], [4.68, 7.46, 9.36], [8.48, 6.19, 1.94], [7.11, 0.44, 2.09], [4.67, 5.37, 5.33], [5.59, 2.12, 2.44], [0.96, 2.1, 6.8], [5.19, 10.85, 7.91], [8.13, 7.46, 1.52], [2.19, 1.06, 10.85], [7.8, 8.7, 8.59], [3.07, 0.69, 7.23], [5.38, 1.7, 5.16], [4.55, 9.64, 8.29], [3.98, 2.71, 10.76], [2.45, 10.47, 7.35], [3.17, 9.42, 7.88], [4.93, 2.93, 4.58], [0.72, 8.16, 6.29], [8.86, 1.92, 4.82], [6.6, 5.3, 0.74], [7.01, 1.29, 0.87], [4.79, 5.28, 10.38], [0.83, 4.23, 9.32], [1.8, 7.47, 7.03], [6.71, 8.85, 9.37], [8.01, 4.96, 1.16], [3.06, 3.64, 10.19], [2.88, 10.42, 2.11], [6.94, 9.0, 10.86], [5.21, 3.35, 6.82], [3.38, 7.11, 8.86], [7.98, 0.97, 10.87], [2.74, 5.94, 9.31], [1.79, 7.88, 3.5], [2.72, 8.01, 7.91], [1.7, 7.28, 2.08], [7.95, 10.44, 2.01], [6.0, 0.73, 4.42], [6.01, 2.2, 1.04], [4.82, 3.91, 5.56], [5.4, 1.84, 6.67], [5.29, 8.69, 8.96], [9.86, 0.81, 5.09], [6.21, 0.99, 3.06], [3.51, 1.43, 11.04], [3.51, 4.95, 9.94], [1.3, 1.92, 10.17]], "H": [[1.79, 6.38, 6.98], [0.02, 0.29, 9.92], [8.18, 4.69, 4.11], [3.38, 0.27, 2.36], [2.4, 2.36, 2.76], [3.85, 8.55, 5.45], [5.61, 5.14, 7.87], [3.98, 5.83, 6.04], [10.71, 3.92, 5.36], [3.0, 5.55, 2.19], [4.37, 10.23, 5.26], [9.01, 2.77, 5.49], [2.98, 2.77, 7.09], [6.07, 3.57, 8.74], [6.44, 10.95, 4.89], [1.67, 5.35, 1.07], [5.64, 5.87, 5.47], [0.68, 6.28, 8.68], [7.83, 1.61, 4.94], [10.62, 4.81, 0.56], [6.04, 9.43, 0.22], [0.71, 7.49, 1.66], [1.54, 8.69, 10.55], [6.09, 5.5, 1.71], [4.2, 0.73, 0.4], [7.95, 4.12, 1.88], [4.78, 9.04, 4.03], [2.54, 7.3, 4.06], [4.32, 5.59, 4.32], [8.99, 6.45, 9.71], [6.26, 10.91, 8.05], [4.53, 3.96, 2.69], [8.95, 2.31, 3.79], [3.64, 9.78, 1.64], [2.01, 4.74, 4.56], [7.63, 1.22, 9.86], [0.86, 3.18, 6.64], [2.41, 7.76, 1.4], [6.42, 1.62, 7.02], [0.94, 6.05, 10.37]], "Si": [[0.21, 7.66, 4.46], [10.28, 9.11, 10.87], [10.45, 10.58, 3.89], [10.85, 0.83, 1.94], [9.35, 7.84, 9.28], [9.71, 5.47, 7.01], [2.43, 9.66, 3.76], [1.03, 4.86, 3.43], [8.39, 9.08, 6.87], [0.6, 1.35, 5.06], [8.24, 8.03, 4.8], [1.53, 10.82, 0.88], [8.91, 5.94, 3.76], [10.22, 7.68, 7.18], [8.32, 10.27, 0.21], [9.7, 1.82, 0.12], [9.39, 4.18, 11.08], [9.8, 11.05, 6.77], [0.95, 2.53, 3.1], [10.56, 1.78, 8.07], [0.87, 10.04, 6.41], [10.12, 3.99, 8.76], [8.34, 8.85, 2.76]]}}, "density": {"method": "It's an input.", "g_per_cm3": 1.8}, "pressure": {"method": "The static pressure at that density, in r²SCAN+rVV10 by our DFT code.", "known_error": "It was within 1.5 GPa of VASP's in 19 films. It depends on the quench, and isn't a prediction of a deposited film's stress.", "gpa": 0.8}, "thermal_conductivity": {"method": "Calculated by the harmonic theory of Allen and Feldman, in r²SCAN+rVV10 without spin, by our plane-wave PAW DFT code. That relaxed the cell's atoms again at its volume, to 0.003 eV/Å, and found its force constants by perturbation theory, at 500 eV and the k-point (¼, ¼, ¼). They were interpolated to 4×4×4 wavevectors. The long-ranged forces of the Born charges are left out in this cell, where the filled and empty levels at that k-point, which may be a defect's, lie within 0.5 eV, and the levels there are smeared by 0.05 eV. A mode's diffusivity sums its couplings to the others by the heat flux, and we gave that sum's delta function a Gaussian's standard deviation of 2 meV, which is four spacings of the lower half of the modes. The modes have Bose–Einstein statistics, and the structure is frozen at every temperature. Anharmonicity, the long free paths of sound waves, any electrons' heat and a film's interfaces are left out.", "known_error": "It failed its check, and can read far too low. For 17 films of silicon nitride, silicon and carbon at room temperature, it gave a median 0.7 of the measured value, and 0.4 to 1.0 for eight in ten. It told them apart no better than one constant does. Hydrogenated silicon came out at a third of the measured value, and a bulk diamond-like carbon at under a tenth. Three carbon films read 0.8 to 1.5 at room temperature, and 0.4 to 0.9 at 100 K.", "at_300_k_w_per_m_k": 0.697, "along_x_y_and_z_at_300_k_w_per_m_k": [0.573, 0.83, 0.689], "by_temperature_w_per_m_k": {"100 K": 0.315, "150 K": 0.459, "200 K": 0.564, "250 K": 0.641, "300 K": 0.697, "400 K": 0.773, "500 K": 0.819, "600 K": 0.849}}, "notes_on_the_results": {"remarks": ["At this density 1 of the 6 melts ended with a large hole, or with no network that runs through the cell in all three directions, and is left out."]}, "run_times": ["r²SCAN+rVV10 relaxation, perturbation theory and Allen–Feldman sums in our DFT code (129 atoms): 718 s on 16 vCPUs (AMD EPYC)."]}